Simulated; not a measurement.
{"formula": "Rb2Y2Te3Se", "space_group": "P3m1", "property": "band gap", "method": {"name": "HSE06, without phonons or spin–orbit coupling, but for the values that name the coupling", "program": "dft", "known_error": "In our tests on 150 semiconductors to which it gave 1 to 4 eV, HSE06 missed the measured gap by 0.3 eV on average, and was up to about 1 eV too narrow in ionic ones."}, "notes": ["The change that spin–orbit coupling makes to the gap is from HSE06 made self-consistent with it.", "In our tests on 16 gaps under 4 eV, HSE06 with the coupling was 0.2 eV narrower than measured on average, and it can be 1 eV narrower in an ionic crystal."], "values": {"band_gap_eV": 1.92, "gap_type": "indirect", "valence_top_at": "Γ", "conduction_bottom_at": "M", "least_direct_gap_eV": 2.82, "least_direct_gap_at": "Γ", "band_gap_with_spin_orbit_eV": 1.6, "least_direct_gap_with_spin_orbit_eV": 2.5}, "structure": {"cell": {"a": 4.403, "c": 16.685}, "sites": [["Rb", "1a", 0, 0, 0], ["Rb", "1b", "1/3", "2/3", 0.4863], ["Y", "1c", "2/3", "1/3", 0.2286], ["Y", "1c", "2/3", "1/3", 0.7432], ["Te", "1a", 0, 0, 0.334], ["Te", "1a", 0, 0, 0.6388], ["Te", "1b", "1/3", "2/3", 0.8476], ["Se", "1b", "1/3", "2/3", 0.141]], "relaxed_in": "r²SCAN+rVV10", "starting_structure": "a calculated one from the Open Quantum Materials Database"}, "ground_state": {"method": "r²SCAN+rVV10", "program": "dft", "energy_above_hull_meV_per_atom": 14, "band_gap_eV": 1.53, "band_gap_with_spin_orbit_eV": 1.25, "magnetic_order": "none"}, "run_times": {"this_property": ["HSE06 single point with band energies (8 atoms, 36 k-points, bands at 3 k-points): 33 s on 16 vCPUs (Intel Xeon).", "HSE06 single point (8 atoms, 16 k-points): 15 s on 16 vCPUs (Intel Xeon).", "HSE06+SOC single point (8 atoms, 16 k-points): 70 s on 16 vCPUs (Intel Xeon).", "Together these used 31 vCPU-minutes."]}}